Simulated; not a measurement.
{"formula": "Ag4TiS4", "space_group": "I-42m", "property": "band gap", "method": {"name": "HSE06, without phonons or spin–orbit coupling, but for the values that name the coupling", "program": "dft", "known_error": "In our tests on nine compounds of Cu with an early transition metal, HSE06 was usually too wide, by 0.3 eV on average, and in two such oxides of Ag it was within 0.25."}, "notes": ["Coordinates of k are in the reciprocal axes of the conventional cell."], "structure": {"cell": {"a": 6.045, "c": 10.713}, "sites": [["Ag", "4c", 0, 0.5, 0], ["Ag", "4e", 0, 0, 0.2984], ["Ti", "2a", 0, 0, 0], ["S", "8i", 0.2179, 0.2179, 0.1268]], "relaxed_in": "r²SCAN", "starting_structure": "a calculated one, made by putting other elements into a structure from the Materials Project or the Crystallography Open Database and relaxing it with the learned potential PET-OMat"}, "values": {"band_gap_eV": 2.16, "gap_type": "indirect", "valence_top_at": "zone-boundary point k = (0.5, 0.5, 0)", "conduction_bottom_at": "zone-boundary point k = (0, 0, 1)", "least_direct_gap_eV": 2.57, "least_direct_gap_at": "zone-boundary point k = (0.5, 0.5, 0)", "band_gap_with_spin_orbit_eV": 2.15}, "ground_state": {"method": "r²SCAN", "program": "dft", "energy_above_hull_meV_per_atom": 7, "band_gap_eV": 1.42, "magnetic_order": "none"}, "notes_on_the_results": {"notes": ["The gap with spin–orbit coupling is HSE06's, less the 0.01 eV that the coupling takes from the gap in r²SCAN on this structure."]}, "run_times": {"this_property": ["HSE06 single point with band energies (9 atoms, 75 k-points, bands at 6 k-points): 43 s on 16 vCPUs (AMD EPYC).", "r²SCAN+SOC single point with band energies (9 atoms, 75 k-points, with a search for the band edges over many further k-points): 24 s on 16 vCPUs (AMD EPYC).", "Together these used 18 vCPU-minutes.", "Of these, the runs added for a study of the band edges with spin–orbit coupling (methods run: r²SCAN+SOC) used 6.4 vCPU-minutes.", "A calculation may also rest on runs that weren't added for it."]}}